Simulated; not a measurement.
{"formula": "RaCrF6", "space_group": "C2/m", "property": "Bader charges", "method": {"name": "r²SCAN+U (U = 1 eV on Cr), with Bader's analysis of the density", "program": "our DFT code", "known_error": "In our tests on over 100 crystals, our DFT code's and VASP's mean charges of an element differed by 0.01 e in the median, and by about 0.3 e at most, in perchlorates, where our DFT code's match a calculation with all the electrons."}, "notes": ["A Bader charge is not an oxidation state: in a salt it's usually smaller, and in an alloy it also counts how the atoms share the space.", "Our own script averages the atoms' charges, and gives any maximum of the density on a bond between two like atoms of a non-metal or metalloid to those atoms.", "The values leave out spin–orbit coupling.", "The remaining notes are on the crystal's structure and ground state.", "Nearly all the compounds of Ra from which the hull is built are copies of like elements' compounds, so a missing competing phase is likelier than usual.", "In our tests on five chlorides and bromides, the gap in r²SCAN with a U was up to 1.5 eV too narrow. We have tested no fluoride, whose gap may be several eV too narrow.", "r²SCAN+U can choose the wrong magnetic order, or give one to a crystal that really has none.", "With a U, an order of the d orbitals can distort a crystal far more than it really does."], "caution": "The crystal's structure or ground state is in some doubt; see the notes after the results.", "structure": {"cell": {"a": 6.558, "b": 7.557, "c": 4.868, "beta": 102.45}, "sites": [["Ra", "2a", 0, 0, 0], ["Cr", "2d", 0, 0.5, 0.5], ["F", "4i", 0.2341, 0, 0.5771], ["F", "8j", 0.0913, 0.3325, 0.7642]], "relaxed_in": "r²SCAN+U (U = 1 eV on Cr)", "starting_structure": "a guess, made by putting other elements into another crystal's structure, with its cell estimated from like compounds, by learned potentials and a fit to DFT's volumes"}, "values": {"mean_charges_e": {"Ra": 1.82, "Cr": 2.33, "F": -0.69}, "mean_basin_volumes_Å3": {"Ra": 26.4, "Cr": 6.3, "F": 14.2}}, "ground_state": {"method": "r²SCAN+U", "program": "our DFT code", "energy_above_hull_meV_per_atom": 0, "magnetic_order": "ferromagnetic", "kind_of_order_is_decided_in_this_method": false}, "notes_on_the_results": {"notes": ["The remaining notes are on the crystal's structure and ground state.", "The crystal's relaxation began in space group R-3m with 8 atoms in the primitive cell, and didn't keep that symmetry.", "The magnetic order is undecided, since the lowest states are too close to rank with confidence.", "The gap depends on the order: in r²SCAN+U and on the same k-points, another state, with opposed spins and no net moment, has a gap that is 0.09 eV wider."]}, "run_times": {"this_property": ["Our DFT code, r²SCAN+U single point with Bader charges (8 atoms, 384 k-points, spin-polarised): 22 s on 16 vCPUs (Intel Xeon)."]}}